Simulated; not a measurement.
{"formula": "Sc2Pd2Au", "space_group": "P4/mbm", "property": "Bader charges", "method": {"name": "r²SCAN, with Bader's analysis of the density", "program": "our DFT code", "known_error": "In our tests on over 100 crystals, our DFT code's and VASP's mean charges of an element differed by 0.01 e in the median, and by about 0.3 e at most, in perchlorates, where our DFT code's match a calculation with all the electrons."}, "notes": ["A Bader charge is not an oxidation state: in a salt it's usually smaller, and in an alloy it also counts how the atoms share the space.", "Our own script averages the atoms' charges, and gives any maximum of the density on a bond between two like atoms of a non-metal or metalloid to those atoms.", "Electrons between the atoms, as in an electride, count as an atom's unless the density has a maximum there.", "The values leave out spin–orbit coupling."], "values": {"mean_charges_e": {"Sc": 1.65, "Pd": -1.2, "Au": -0.91}, "mean_basin_volumes_Å3": {"Sc": 10.7, "Pd": 21.9, "Au": 25.4}}, "structure": {"cell": {"a": 7.357, "c": 3.351}, "sites": [["Sc", "4g", 0.1718, 0.6718, 0], ["Pd", "4h", 0.369, 0.869, 0.5], ["Au", "2b", 0, 0, 0.5]], "relaxed_in": "r²SCAN", "starting_structure": "a calculated one from the Alexandria database"}, "ground_state": {"method": "r²SCAN", "program": "our DFT code", "energy_above_hull_meV_per_atom": 55, "magnetic_order": "none"}, "run_times": {"this_property": ["Our DFT code, r²SCAN single point with Bader charges (10 atoms, 500 k-points): 34 s on 4 vCPUs (Intel Xeon)."]}}